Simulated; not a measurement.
{"formula": "Ba3LaV3O12", "space_group": "Cm", "property": "band gap", "method": {"name": "HSE06, without phonons or spin–orbit coupling, but for the values that name the coupling", "program": "dft"}, "notes": ["Whether the gap is direct is left open, since the calculated cell is nearly 3 copies of a smaller one, whose bands it folds together."], "structure": {"cell": {"a": 21.963, "b": 5.66, "c": 9.523, "beta": 93.64}, "sites": [["Ba", "2a", 0, 0, 0], ["Ba", "2a", 0.0573, 0, 0.6491], ["Ba", "2a", 0.1938, 0, 0.004], ["Ba", "2a", 0.3953, 0, 0.985], ["Ba", "2a", 0.539, 0, 0.3088], ["Ba", "2a", 0.8643, 0, 0.6476], ["La", "2a", 0.3187, 0, 0.3281], ["La", "2a", 0.6802, 0, 0.6362], ["V", "2a", 0.1414, 0, 0.3542], ["V", "2a", 0.2597, 0, 0.6536], ["V", "2a", 0.4605, 0, 0.6546], ["V", "2a", 0.5935, 0, 0.9654], ["V", "2a", 0.8002, 0, 0.0057], ["V", "2a", 0.9224, 0, 0.3119], ["O", "2a", 0.0875, 0, 0.2183], ["O", "2a", 0.189, 0, 0.7146], ["O", "2a", 0.2122, 0, 0.2906], ["O", "2a", 0.3138, 0, 0.785], ["O", "2a", 0.3987, 0, 0.529], ["O", "2a", 0.5212, 0, 0.0284], ["O", "2a", 0.5305, 0, 0.5881], ["O", "2a", 0.6436, 0, 0.1045], ["O", "2a", 0.7452, 0, 0.8655], ["O", "2a", 0.8495, 0, 0.3638], ["O", "2a", 0.8705, 0, 0.9397], ["O", "2a", 0.9701, 0, 0.4585], ["O", "4b", 0.1032, 0.2531, 0.8655], ["O", "4b", 0.129, 0.2411, 0.4594], ["O", "4b", 0.2648, 0.2487, 0.5512], ["O", "4b", 0.2972, 0.2461, 0.104], ["O", "4b", 0.436, 0.2546, 0.2129], ["O", "4b", 0.4569, 0.2408, 0.7615]], "relaxed_in": "r²SCAN", "starting_structure": "a calculated one from the Materials Project"}, "values": {"band_gap_eV": 4.98, "gap_type": null, "least_direct_gap_eV": null, "band_gap_with_spin_orbit_eV": 4.97}, "ground_state": {"method": "r²SCAN", "program": "dft", "energy_above_hull_meV_per_atom": 49, "band_gap_eV": 3.78, "magnetic_order": "none"}, "notes_on_the_results": {"notes": ["The gap with spin–orbit coupling is HSE06's, less the 0.01 eV that the coupling takes from the gap in r²SCAN on this structure."], "on_the_method": {"known_error": "In our tests on 35 oxides of early transition metals to which it gave over 4 eV, HSE06's gap was always wider than the measured one, mostly an edge of absorption, by 1.0 eV on average."}}, "run_times": {"this_property": ["HSE06 single point with band energies (38 atoms, 10 k-points, bands at 7 k-points): 77 s on 16 vCPUs (AMD EPYC).", "r²SCAN+SOC single point with band energies (38 atoms, 16 k-points, with a search for the band edges over many further k-points): 3.4 min on 16 vCPUs (AMD EPYC).", "Together these used 74 vCPU-minutes.", "Of these, the runs added for a study of the band edges with spin–orbit coupling (methods run: r²SCAN+SOC) used 54 vCPU-minutes.", "A calculation may also rest on runs that weren't added for it."]}}